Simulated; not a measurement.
{"formula": "UFeAl", "space_group": "Amm2", "property": "electric field gradients and quadrupole couplings", "method": {"name": "r²SCAN", "program": "dft", "known_error": "In our tests on 74 crystals, none a known magnet or with a U, 83 quadrupole couplings lay typically 10% from the measured ones, but small ones can be far off, and in four salts with nearly degenerate d orbitals Fe's Mössbauer splittings were mostly 1.6 to 3 times too large."}, "notes": ["The gradients are for atoms at rest. Vzz is the tensor's principal value of largest size. A coupling is the size of eQVzz/h, for the isotope's tabulated quadrupole moment Q (Stone, IAEA, INDC(NDS)-0833, 2021). A site's number counts its element's sites in the structure's order.", "Spin–orbit coupling is left out, which can move the gradients at and beside U. In our tests it moved some heavy elements' by next to nothing, and Bi's in Bi₂Se₃ by over half.", "The gradients are those of the magnetic state, whose order, uneven filling of the orbitals or slight distortion can give a site a gradient or an asymmetry that the structure's symmetry forbids. Where it makes a site's atoms differ, the largest is given. An NQR line leaves out the hyperfine field of that order, which would split it.", "The remaining notes are on the crystal's structure and ground state.", "r²SCAN puts the magnetic metals Cr, Fe and Co too low in energy beside many of their compounds, so one that has been made can seem unstable, most of all where that element is among its competing phases.", "A partly filled 5f shell has several states in r²SCAN, and a calculation can end in one that is up to 0.1 eV per atom above the lowest, with another gap and another ranking of the magnetic orders. In our tests, r²SCAN's volumes for metals with moments on uranium ran from 4% too small to 7% too large. An order of the 5f electrons can distort a crystal far more here than it really does: in our tests it strained a cubic one by 3.5%.", "DFT can miss strong correlation in the 5f bands of uranium, so the real states at the Fermi level may be quite different.", "r²SCAN can give a metal moments that are too large, or that the real one lacks, and can choose the wrong order."], "caution": "Some of these results are doubtful; see the notes after them.", "structure": {"cell": {"a": 4.174, "b": 11.732, "c": 6.377}, "sites": [["U", "2a", 0, 0, 0], ["U", "4d", 0, 0.2142, 0.3818], ["Fe", "2a", 0, 0, 0.6681], ["Fe", "4e", 0.5, 0.1688, 0.1092], ["Al", "2b", 0.5, 0, 0.3691], ["Al", "4e", 0.5, 0.1198, 0.7144]], "relaxed_in": "r²SCAN", "starting_structure": "a calculated one from the Open Quantum Materials Database"}, "values": {"sites": {"U1": {"Vzz_1e21_V_per_m2": null}, "U2": {"Vzz_1e21_V_per_m2": null}, "Fe1": {"Vzz_1e21_V_per_m2": 12.0, "asymmetry": 0.12}, "Fe2": {"Vzz_1e21_V_per_m2": 1.71, "asymmetry": 0.89}, "Al1": {"Vzz_1e21_V_per_m2": -1.15, "asymmetry": 0.96, "Vzz_axis": "along b", "isotope": "27Al", "quadrupole_coupling_size_MHz": 4.08, "highest_NQR_line_MHz": 1.09}, "Al2": {"Vzz_1e21_V_per_m2": -0.7, "asymmetry": 0.88, "Vzz_axis": "along a", "isotope": "27Al", "quadrupole_coupling_size_MHz": 2.49, "highest_NQR_line_MHz": 0.671}}}, "ground_state": {"method": "r²SCAN", "program": "dft", "energy_above_hull_meV_per_atom": 117, "magnetic_order": "ferrimagnetic", "kind_of_order_is_decided_in_this_method": false}, "notes_on_the_results": {"notes": ["In 10²¹ V/m², Vzz comes out as +75.9 (asymmetry 0.69) at U1 and +46.4 (asymmetry 0.42) at U2. That isn't given as a value, since the f shell may be partly filled, and this calculation can't be relied on for which of its orbitals are filled.", "By Löwdin's projections, Al1's p orbital along the axis of Vzz holds 0.77 electrons, and the two across it 0.73 each on average; Al2's p orbital along the axis of Vzz holds 0.76 electrons, and the two across it 0.74 each on average. These counts move charge from anions to cations, so they compare only between sites with like neighbours, and to about 0.03 electron. In our tests an imbalance of under 0.2 electron followed the gradient poorly.", "At Fe1 and Fe2, a coarser mesh of k-points may change the gradient by up to a quarter, or by 0.04 × 10²¹ V/m² where it is small.", "Where the asymmetry is near 1, Vzz's sign and axis say little.", "The remaining notes are on the crystal's structure and ground state.", "The crystal's relaxation moved far from the starting structure.", "The crystal's relaxation began in space group P-62m with 9 atoms in the primitive cell, and didn't keep that symmetry.", "The crystal lies 117 meV per atom above another structure of this formula, one from Alexandria in space group C2/m.", "The ground state's moments on uranium are the spins alone, without the orbital moments that spin–orbit coupling brings. The real moments on uranium, and their order, may be quite different, and in many such metals they vanish.", "The magnetic order is undecided, since the runs disagree on how the lowest states rank.", "Against the structure on which the magnetic orders were first compared, the lowest one's relaxation strains the crystal by up to 3.2% and shifts atoms by up to 0.41 Å."]}, "run_times": {"this_property": ["r²SCAN single point with electric field gradients, 2 runs (9 atoms, spin-polarised): 3.6 min (1,300 k-points) and 6.6 min (2,560 k-points) on 16 vCPUs (AMD EPYC).", "r²SCAN single point (9 atoms, 576 k-points, spin-polarised): 1.9 min on 16 vCPUs (AMD EPYC).", "Together these used 3.2 vCPU-hours."]}}